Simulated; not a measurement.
{"formula": "C8H12Cu2O8P2", "space_group": "P2_1/c", "property": "Bader charges", "method": {"name": "r²SCAN+rVV10, with Bader's analysis of the density", "program": "our DFT code", "known_error": "In our tests on over 100 crystals, our DFT code's and VASP's mean charges of an element differed by 0.01 e in the median, and by about 0.3 e at most, in perchlorates, where our DFT code's match a calculation with all the electrons."}, "notes": ["Sites are numbered by element in the order of the structure's list, and are given only where an element's atoms differ by 0.05 e or more.", "A Bader charge is not an oxidation state: in a salt it's usually smaller, and in an alloy it also counts how the atoms share the space.", "Our own script averages the atoms' charges, and gives any maximum of the density on a bond between two like atoms of a non-metal or metalloid to those atoms.", "The remaining notes are on the crystal's structure and ground state.", "r²SCAN binds monovalent Cu in oxides too weakly against divalent Cu and the metal, by about 0.1 eV for each Cu atom in our test against measurement. So it makes Cu₂O unstable against CuO and Cu, though the real one is stable.", "Without a U, the gap in r²SCAN+rVV10 of a compound with moments on an open d shell can be several times too narrow.", "r²SCAN+rVV10 can choose the wrong magnetic order, or give one to a crystal that really has none."], "caution": "The crystal's structure or ground state is in some doubt; see the notes after the results.", "structure": {"cell": {"a": 10.708, "b": 7.489, "c": 7.328, "beta": 93.03}, "sites": [["Cu", "4e", 0.0349, 0.1884, 0.0663], ["H", "4e", 0.1786, 0.0739, 0.3057], ["H", "4e", 0.1728, 0.5604, 0.6412], ["H", "4e", 0.3052, 0.0644, 0.8515], ["H", "4e", 0.3149, 0.6697, 0.3324], ["H", "4e", 0.3779, 0.2596, 0.5984], ["H", "4e", 0.4523, 0.6984, 0.6141], ["C", "4e", 0.3029, 0.5462, 0.2536], ["C", "4e", 0.4033, 0.5238, 0.1205], ["C", "4e", 0.4313, 0.1457, 0.5545], ["C", "4e", 0.4728, 0.6691, 0.0636], ["P", "4e", 0.1444, 0.5462, 0.1563], ["O", "4e", 0.0598, 0.506, 0.3146], ["O", "4e", 0.1193, 0.7281, 0.0645], ["O", "4e", 0.1318, 0.1046, 0.5138], ["O", "4e", 0.1884, 0.0663, 0.1718]], "relaxed_in": "r²SCAN+rVV10", "starting_structure": "a measured one from the Crystallography Open Database"}, "values": {"mean_charges_e": {"Cu": 1.27, "H": 0.26, "C": -0.2, "P": 3.64, "O": -1.42}, "charges_of_unlike_sites_e": {"H1": 0.65, "H2": 0.64, "H3": 0.07, "H4": 0.06, "H5": 0.07, "H6": 0.05, "C1": -0.67, "C2": -0.02, "C3": -0.04, "C4": -0.05, "O1": -1.49, "O2": -1.48, "O3": -1.48, "O4": -1.21}, "mean_basin_volumes_Å3": {"Cu": 10.2, "H": 4.8, "C": 10.7, "P": 3.5, "O": 15.0}}, "ground_state": {"method": "r²SCAN+rVV10", "program": "our DFT code", "energy_above_hull_meV_per_atom": 118, "magnetic_order": "ferrimagnetic", "kind_of_order_is_decided_in_this_method": false}, "notes_on_the_results": {"notes": ["The remaining notes are on the crystal's structure and ground state.", "The magnetic order is undecided, since the lowest states are too close to rank with confidence.", "The gap depends on the order: in r²SCAN+rVV10 and on the same k-points, another state, with opposed spins and no net moment, has a gap that is 0.07 eV wider."]}, "run_times": {"this_property": ["Our DFT code, r²SCAN+rVV10 single point with Bader charges (64 atoms, 72 k-points, spin-polarised): 3.4 min on 16 vCPUs (AMD EPYC)."]}}